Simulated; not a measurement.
{"formula": "Li3CaMnN3", "space_group": "R-3", "property": "band gap and magnetic moments under pressure", "method": {"name": "r²SCAN, from cells of slightly less and more volume with the shape and atoms relaxed, at 0 K", "program": "dft", "known_error": "In our tests of r²SCAN on nine mostly stiff crystals without moments, the gap's dE/d ln V was on average 1.0 eV from the measured one and its dE/dP 7 meV per GPa, though a soft crystal's error per GPa can be many times that, and those tests say nothing of a magnet's slopes."}, "notes": ["The remaining notes are on the crystal's structure and ground state.", "r²SCAN can choose the wrong magnetic order, or give one to a crystal that really has none."], "caution": "Some of these results are doubtful; see the notes after them.", "structure": {"cell": {"a": 5.698, "c": 18.412}, "sites": [["Li", "18f", 0.0237, 0.3927, 0.3708], ["Ca", "6c", 0, 0, 0.1625], ["Mn", "6c", 0, 0, 0.4363], ["N", "18f", 0.0058, 0.3017, 0.5868]], "relaxed_in": "r²SCAN", "starting_structure": "a calculated one from the Materials Project"}, "values": {"gap_slope_with_pressure_meV_per_GPa": -8.4, "gap_slope_with_log_volume_eV": 0.78, "least_direct_gap_slope_with_log_volume_eV": 0.75, "log_moment_slope_with_log_volume": 0.74, "hydrostatic_bulk_modulus_GPa": 92.7}, "ground_state": {"method": "r²SCAN", "program": "dft", "energy_above_hull_meV_per_atom": 0, "band_gap_eV": 1.47, "magnetic_order": "antiferromagnetic"}, "notes_on_the_results": {"notes": ["With 2% less and more volume (steps of 0.02 in ln V), and the shape and atoms relaxed, in the same magnetic order, the pressure changes by +1.94 and −1.77 GPa, which is a bulk modulus of 92.7 GPa. Each 1% of volume changes a by 0.29% and c by 0.42%.", "The r²SCAN gap changes by −16 meV when squeezed and by +15 meV when stretched, so dE/d ln V is 0.78 eV and dE/dP is −8.4 meV per GPa.", "The least direct gap changes by −16 meV when squeezed and by +14 meV when stretched, so its dE/d ln V is 0.75 eV and its dE/dP is −8.1 meV per GPa.", "The integral of the spin density's size, which is 0.31 μB per atom, changes by −1.48% when squeezed and by +1.47% when stretched, so d ln m/d ln V is 0.74.", "A slope of under 1 eV in the volume is within the method's error, so even its sign is unsure.", "The remaining notes are on the crystal's structure and ground state.", "Without a U, the gap in r²SCAN of a compound with moments on an open d shell can be several times too narrow."]}, "run_times": {"this_property": ["r²SCAN relaxation in a fixed cell, 5 runs (16 atoms, 245 k-points, spin-polarised): from 17 s (1 step) to 29 s (4 steps) on 16 vCPUs (AMD EPYC), summing to 1.9 min.", "r²SCAN single point with band energies, 3 runs (16 atoms, 245 k-points, bands at 36 k-points, spin-polarised): 14 to 18 s each on 16 vCPUs (AMD EPYC), summing to 48 s.", "Together these used 43 vCPU-minutes."]}}